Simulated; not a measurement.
{"reaction": "[Mn(H₂O)₆]²⁺ + Br⁻ ⇌ [MnBr(H₂O)₅]⁺ + H₂O", "what": "Binding of Br⁻, to give Mn(II) with 1 × bromide, at a net charge of +1", "ligand": {"name": "bromide", "as_a_neutral_molecule": "HBr", "SMILES_without_its_movable_protons,_and_with_its_donors_numbered": "[Br-:1]"}, "about": "An equilibrium in water at 25 °C and infinite dilution, of the sort that decides what wet etches, cleans and polishes dissolve and keep in solution. A complex here has one central atom, and is given in its lowest form found, with whatever number of bound waters that has. Ions and ligands are crossed to fill series, so many of these species would really precipitate, polymerise or react further, or form too slowly to be seen, and none of that is considered.", "series": ["Binding of Br⁻, to give M(II) with 1 × bromide, at a net charge of +1", "Binding of L, with a charge of −1, to give Mn(II) with 1 × L, at a net charge of +1", "Binding of Br⁻, to give Mn(II) with n × bromide, at a net charge of +2 − n"], "method": {"solvent": "There are two models of the water, both inside a continuum. The fuller one gives each solute 12 explicit outer waters, beyond any that are bound to its centre. The other has no outer waters. The continuum has no hydrogen bonds, and hydrates small or highly charged ions too weakly, so without outer waters a reaction that neutralises charge is often too favourable by many powers of ten.", "structures": "The learned potential OrbMol-v2, with a cheap continuum and corrections from DFT, searched the number of bound waters, the donors, the protons' places, the shape and the conformation. The lowest forms were then relaxed in B3LYP-D4 by PySCF, in C-PCM water with SMD's radii, with def2-SVP on H to F, def2-TZVP on heavier atoms (less the main groups' f functions), and diffuse functions on N, chalcogens and halogens. They were ranked by their free energy in ωB97M-V, the main method, less 8 kJ/mol for each bound water, which is our estimate of its gain from outer waters. The lowest was given outer waters, as were any close second and any likely form with one or two more bound waters, which may last only among outer ones. The lowest of those was then taken, by that method and the potential's vibrations, or by DFT's own where those were in doubt. It's used in every method. The model with no outer waters uses the form from which that cluster was begun, which needn't be its own lowest. Except under its clusters, a species is described below as it is with no outer waters.", "outer_waters": "The learned potential searched about 250 arrangements of the outer waters on that form, and B3LYP-D4 relaxed the whole of the likeliest cluster in which the solute keeps its protons and ligands. Its vibrations are from one-sided differences of DFT's forces, less the potential's estimate of their anharmonic error. A solute X has the chemical potential of X(H₂O)₁₂, less that of (H₂O)₁₂ at a twelfth of the liquid's concentration. One minimum so stands for the liquid's many arrangements. Bound waters may come off as it relaxes, which leaves more than 12 outer ones, and those further ones are subtracted at water's own chemical potential. The solute's conformation isn't searched again among the waters, so it may keep an inner hydrogen bond that they would really open. A free ligand, or an ion with only water's ligands, usually has the mean of two or three independent searches. Any CCSD(T) value with outer waters is ωB97M-V's, plus what CCSD(T) changes in the reaction without them, in which each proton is for this counted as H₃O⁺ less H₂O. There is none if a species has another form among the waters.", "free_energies": "All methods share the terms for nuclear motion: a rigid rotor with B3LYP-D4's unscaled harmonic vibrations, from differences of its forces, with Grimme's free-rotor entropy for modes under about 100 cm⁻¹. Small imaginary wavenumbers, which waters' nearly free turns often give, count as real. The terms include the spin's multiplicity and the symmetry number, which for a complex and its clusters is that of its donors on the nearest ideal polyhedron, halved if it's chiral and its ligand isn't. A linear complex has the whole molecule's, if that is larger. Other forms, conformers and orbital degeneracy aren't counted. Solutes are at 1 mol/L, and water is the pure liquid.", "energies": "Final energies are single points by PySCF, in the def2-TZVPD basis with density fitting, in SMD's continuum of water at 25 °C, with SMD18's radii for Br and I and at least 2 Å for each metal. Elements past Kr have def2's scalar-relativistic core potentials, and there is no other relativity, no spin–orbit coupling and no counterpoise correction. The second continuum is C-PCM, with 1.2 times the van der Waals radii (1.32 Å for H, and at least 2.4 Å for metals) and no surface tensions. The values in a vacuum are on the same structures. There most ions with two or more negative charges don't bind their last electrons, which only the basis holds in. Open shells are unrestricted. Several fillings of the centre's open shell were tried where its levels lie close.", "water": "With outer waters, a water molecule's chemical potential is the step from (H₂O)₁₂ to (H₂O)₁₃, by the means of about 16 searches of each. Without them, it's that of one molecule in the continuum, at 55.34 mol/L.", "properties": "Charges, spins and Wiberg's bond orders are of ωB97M-V's orbitals in SMD, in intrinsic atomic orbitals that are built on the free atoms' Hartree–Fock orbitals. The frontier levels are that calculation's too, where the lowest empty one is often a diffuse state, and the dipole is about the centre of mass.", "tests": "Of 464 species that were searched again with twice the starts, 13 came out over 14 kJ/mol lower with outer waters, which is 2.5 powers of ten in a constant, and 13 as much higher. The largest fall was 25 kJ/mol. Of 925 searches of outer waters on ions that had several, 1 ended over 25 kJ/mol above their middle one, or the lower of two. Such a stray is left out, but wouldn't be noticed in a complex with a ligand, which nearly always has only one. In 189 reactions with no outer waters, ωB97M-V/def2-QZVPPD was 2.9 kJ/mol from the main method on average (4.2% of their free energies' mean size). In 189 reactions with no outer waters, ωB97M-V by Psi4 was 0.9 kJ/mol from the main method on average (1.3% of their free energies' mean size).", "runs": "The runs below include those on rival forms, whose warnings needn't apply to the forms that are used."}, "results": [{"model": "with 12 outer waters", "equation": "[Mn(H₂O)₆]²⁺ + Br⁻ ⇌ [MnBr(H₂O)₅]⁺ + H₂O", "known_error": "Against 553 binding constants that were measured, or follow from measured constants, ωB97M-V's values with 12 outer waters were 2.5 powers of ten off on average (50% of their mean size), with a mean error of +1.8. The other methods' average misses were: PBE0-D3(BJ) 3.3, r²SCAN-D4 2.9, CCSD(T) 2.5 (on 131). Between like-charged cases that differ only in the ion or the ligand, the 2741 changes were off by 67% of their measured mean size, and 92% of the 1754 of a power of ten or more had the right sign. Within one oxidation state, the 2708 changes were off by 67% of their measured mean size, and 92% of the 1736 of a power of ten or more had the right sign. The check of ωB97M-V, whose marks were 2 powers of ten, 50% and 85%, was missed. For the 270 with a ligand that we class, like this one, as binding by one donor, the mean error was +0.3, with a standard deviation of 1.9. For the 137 with this case's charges, the mean error was +1.3, with a standard deviation of 2.0. For the 22 with this ion, the mean error was +1.9, with a standard deviation of 3.3. For the 9 with this ligand, the mean error was −0.7, with a standard deviation of 1.3.", "scatter": "Independent searches of one solute's outer waters scatter by about 6 kJ/mol, which here is a standard deviation of about 1.4 in the value.", "log₁₀ K of binding": {"ωB97M-V": -0.1, "PBE0-D3(BJ)": 0.2, "r²SCAN-D4": -0.1}, "agreement": "The 3 methods differ in sign, and span 0.3. They share the structures and the model of the water, whose errors aren't in that spread."}, {"model": "with no outer waters", "equation": "[Mn(H₂O)₆]²⁺ + Br⁻ ⇌ [MnBr(H₂O)₅]⁺ + H₂O", "known_error": "Against 553 binding constants that were measured, or follow from measured constants, ωB97M-V's values with no outer waters were 9.3 powers of ten off on average (185% of their mean size), with a mean error of +9.3. The other methods' average misses were: PBE0-D3(BJ) 10.0, r²SCAN-D4 10.1, LC-ωPBE-D3(BJ) 10.4, CCSD(T) 9.1 (on 188). Between like-charged cases that differ only in the ion or the ligand, the 2741 changes were off by 121% of their measured mean size, and 93% of the 1754 of a power of ten or more had the right sign. Within one oxidation state, the 2708 changes were off by 120% of their measured mean size, and 93% of the 1736 of a power of ten or more had the right sign. The check of ωB97M-V, whose marks were 2 powers of ten, 50% and 85%, was missed. For the 270 with a ligand that we class, like this one, as binding by one donor, the mean error was +6.9, with a standard deviation of 5.1. For the 137 with this case's charges, the mean error was +7.7, with a standard deviation of 4.2. For the 22 with this ion, the mean error was +7.7, with a standard deviation of 5.3. For the 9 with this ligand, the mean error was +8.0, with a standard deviation of 1.6.", "log₁₀ K of binding": {"ωB97M-V": 6.6, "PBE0-D3(BJ)": 7.0, "r²SCAN-D4": 7.1, "LC-ωPBE-D3(BJ)": 7.1}, "agreement": "The 4 methods agree in sign, and span 0.5, or 8% of ωB97M-V's value. They share the structures and the model of the water, whose errors aren't in that spread.", "in_another_continuum": {"ωB97M-V in C-PCM": 5.5}}], "free_energy's_parts_kJ_per_mol": {"ωB97M-V energy in a vacuum": -766.3, "ωB97M-V SMD solvation": 734.8, "B3LYP-D4 nuclear motion, with spin and symmetry": -6.0, "total with no outer waters": -37.4, "ωB97M-V change to the model with outer waters": 38.1, "total with 12 outer waters": 0.6}, "species": [{"species": "[Mn(H₂O)₆]²⁺", "spin": "sextet", "spins_tried": ["sextet"], "ωB97M-V_⟨S²⟩": 8.752, "coordination_number": 6, "shape": "octahedral", "bonds_to_the_centre": [{"donor": "H₂O", "B3LYP-D4_lengths_Å": [2.21, 2.212, 2.213, 2.213, 2.215, 2.215], "ωB97M-V_bond_orders": [0.15, 0.15, 0.15, 0.15, 0.15, 0.15]}], "ωB97M-V_charges_e": {"Mn": 1.48, "H₂O, on average": 0.09}, "ωB97M-V_spin_on_the_centre": 4.81, "most_positive_proton": {"on": "O", "ωB97M-V_charge_e": 0.435, "B3LYP-D4_bond_length_Å": 0.971}, "ωB97M-V_levels_eV": {"highest filled": -10.016, "lowest empty": 0.285}, "ωB97M-V_dipole_D": 3.4, "ωB97M-V_SMD_solvation_energy_kJ_per_mol": -900.8, "B3LYP-D4_zero_point_energy_kJ_per_mol": 376.2, "symmetry_number": 24, "searched": {"relaxations by the learned potential": 264, "constitutions ranked by DFT": 10, "forms that DFT began to relax": 6}, "other_forms": [{"form": "[Mn(H₂O)₇]²⁺", "spin": "sextet", "shape": "capped trigonal prismatic", "donors": {"H₂O": 7}, "free_energy_above_it_with_no_outer_waters_kJ_per_mol": {"ωB97M-V": 15.7, "PBE0-D3(BJ)": 20.6, "r²SCAN-D4": 13.2, "LC-ωPBE-D3(BJ)": 22.6}}, {"form": "[Mn(H₂O)₅]²⁺", "spin": "sextet", "shape": "trigonal bipyramidal", "donors": {"H₂O": 5}, "free_energy_above_it_with_no_outer_waters_kJ_per_mol": {"ωB97M-V": 18.7, "PBE0-D3(BJ)": 15.2, "r²SCAN-D4": 19.7, "LC-ωPBE-D3(BJ)": 13.6}}], "forms_compared_with_outer_waters": {"about": "Each is from its own search, and as DFT left it. Their free energies are by ωB97M-V and the learned potential's vibrations, and are unsure by about 10 kJ/mol. ", "forms": [{"form": "[Mn(H₂O)₆]²⁺", "spin": "sextet", "shape": "octahedral", "donors": {"H₂O": 6}, "free_energy_kJ_per_mol": 0}, {"form": "[Mn(H₂O)₇]²⁺", "spin": "sextet", "shape": "capped trigonal prismatic", "donors": {"H₂O": 7}, "free_energy_kJ_per_mol": 14}]}, "its_clusters_with_outer_waters": [{"hydrogen_bonds_given_to_the_outer_waters": 12, "hydrogen_bonds_taken_from_them": 3, "ωB97M-V_charge_on_them_e": 0.6, "B3LYP-D4_bonds_to_the_centre_Å": {"H₂O": [2.188, 2.193, 2.224, 2.242, 2.256, 2.274]}, "ωB97M-V_chemical_potential_less_that_with_no_outer_waters_kJ_per_mol": -12.7}, {"hydrogen_bonds_given_to_the_outer_waters": 12, "hydrogen_bonds_taken_from_them": 4, "ωB97M-V_charge_on_them_e": 0.56, "B3LYP-D4_bonds_to_the_centre_Å": {"H₂O": [2.191, 2.219, 2.229, 2.239, 2.254, 2.256]}, "ωB97M-V_chemical_potential_less_that_with_no_outer_waters_kJ_per_mol": -19.8}]}, {"species": "Br⁻", "spin": "singlet", "ωB97M-V_most_negative_donor's_charge_e": -1.0, "ωB97M-V_levels_eV": {"highest filled": -8.432, "lowest empty": 1.622}, "ωB97M-V_dipole_D": 0.0, "ωB97M-V_SMD_solvation_energy_kJ_per_mol": -253.0, "B3LYP-D4_zero_point_energy_kJ_per_mol": 0.0, "symmetry_number": 1, "its_clusters_with_outer_waters": [{"hydrogen_bonds_given_to_the_outer_waters": 0, "hydrogen_bonds_taken_from_them": 4, "ωB97M-V_charge_on_them_e": -0.25, "ωB97M-V_chemical_potential_less_that_with_no_outer_waters_kJ_per_mol": -22.8}, {"hydrogen_bonds_given_to_the_outer_waters": 0, "hydrogen_bonds_taken_from_them": 5, "ωB97M-V_charge_on_them_e": -0.27, "ωB97M-V_chemical_potential_less_that_with_no_outer_waters_kJ_per_mol": -19.4}, {"hydrogen_bonds_given_to_the_outer_waters": 0, "hydrogen_bonds_taken_from_them": 4, "ωB97M-V_charge_on_them_e": -0.24, "ωB97M-V_chemical_potential_less_that_with_no_outer_waters_kJ_per_mol": -23.0}]}, {"species": "[MnBr(H₂O)₅]⁺", "spin": "sextet", "spins_tried": ["sextet"], "ωB97M-V_⟨S²⟩": 8.752, "coordination_number": 6, "shape": "octahedral", "opposite_each_other": ["Br and H₂O", "H₂O and H₂O", "H₂O and H₂O"], "bonds_to_the_centre": [{"donor": "Br", "B3LYP-D4_lengths_Å": [2.588], "ωB97M-V_bond_orders": [0.31]}, {"donor": "H₂O", "B3LYP-D4_lengths_Å": [2.236, 2.236, 2.237, 2.244, 2.254], "ωB97M-V_bond_orders": [0.14, 0.14, 0.14, 0.14, 0.13]}], "ωB97M-V_charges_e": {"Mn": 1.41, "Br": -0.8, "H₂O, on average": 0.08}, "ωB97M-V_spin_on_the_centre": 4.8, "most_positive_proton": {"on": "O", "ωB97M-V_charge_e": 0.432, "B3LYP-D4_bond_length_Å": 0.971}, "ωB97M-V_levels_eV": {"highest filled": -9.035, "lowest empty": 0.351}, "ωB97M-V_dipole_D": 18.0, "ωB97M-V_SMD_solvation_energy_kJ_per_mol": -388.2, "B3LYP-D4_zero_point_energy_kJ_per_mol": 315.7, "symmetry_number": 4, "searched": {"relaxations by the learned potential": 132, "constitutions ranked by DFT": 5, "forms that DFT began to relax": 6}, "other_forms": [{"form": "[MnBr(H₂O)₄]⁺", "spin": "sextet", "shape": "trigonal bipyramidal", "donors": {"Br": 1, "H₂O": 4}, "free_energy_above_it_with_no_outer_waters_kJ_per_mol": {"ωB97M-V": 12.4, "PBE0-D3(BJ)": 8.4, "r²SCAN-D4": 12.0, "LC-ωPBE-D3(BJ)": 7.5}}, {"form": "[MnBr(H₂O)₆]⁺", "spin": "sextet", "shape": "pentagonal bipyramidal", "donors": {"Br": 1, "H₂O": 6}, "free_energy_above_it_with_no_outer_waters_kJ_per_mol": {"ωB97M-V": 30.3, "PBE0-D3(BJ)": 33.8, "r²SCAN-D4": 29.3, "LC-ωPBE-D3(BJ)": 35.9}}], "B3LYP-D4_harmonic_wavenumbers_cm⁻¹": "7 46 62 76 79 87 96 103 111 114 120 130 136 144 164 216 242 280 282 297 327 331 338 358 365 469 490 497 499 515 1572 1574 1578 1579 1580 3750 3751 3754 3754 3757 3826 3828 3830 3832 3833", "B3LYP-D4_atoms_Å": "Mn 0.000 0.000 0.000; Br 1.669 -1.886 0.593; O 0.168 1.028 1.978; O -1.287 1.742 -0.622; O 1.600 1.288 -0.903; O -1.903 -0.940 0.706; O -0.549 -0.840 -1.998; H -0.599 1.554 2.258; H 0.406 0.489 2.749; H -2.131 1.836 -0.151; H -0.879 2.623 -0.596; H 2.506 0.973 -0.747; H 1.608 2.226 -0.651; H -2.248 -0.624 1.557; H -2.654 -0.896 0.092; H 0.013 -1.550 -2.347; H -0.634 -0.200 -2.723", "its_clusters_with_outer_waters": [{"hydrogen_bonds_given_to_the_outer_waters": 9, "hydrogen_bonds_taken_from_them": 4, "ωB97M-V_charge_on_them_e": 0.37, "B3LYP-D4_bonds_to_the_centre_Å": {"Br": [2.692], "H₂O": [2.216, 2.223, 2.231, 2.236, 2.275]}, "ωB97M-V_chemical_potential_less_that_with_no_outer_waters_kJ_per_mol": -9.0}], "the_first_cluster's_B3LYP-D4_atoms_Å": "Mn 0.000 0.000 0.000; Br 1.621 -1.217 1.771; O -0.895 1.416 1.474; O -1.189 1.089 -1.604; O 1.524 1.493 -0.627; O -1.755 -1.310 0.338; O 0.678 -1.418 -1.591; H -1.854 1.620 1.335; H -0.812 1.074 2.401; H -2.154 0.906 -1.503; H -1.047 2.055 -1.499; H 2.207 1.694 0.052; H 1.075 2.341 -0.840; H -2.018 -1.342 1.293; H -2.532 -0.925 -0.126; H 0.535 -1.032 -2.493; H 1.612 -1.674 -1.552; O -2.436 -1.358 2.991; H -1.848 -0.713 3.438; H -3.334 -1.029 3.143; O 3.280 1.645 1.502; H 2.982 0.749 1.770; H 4.237 1.570 1.361; O 0.779 5.509 -2.882; H 1.619 5.228 -3.280; H 0.977 6.372 -2.484; O -3.674 0.234 -0.913; H -3.837 0.911 -0.210; H -4.502 0.125 -1.403; O -0.021 4.050 1.572; H 0.830 4.040 2.063; H -0.328 3.116 1.618; O 2.267 3.611 3.109; H 2.727 2.918 2.575; H 2.947 4.257 3.352; O -3.470 2.159 0.954; H -4.055 2.423 1.679; H -3.334 2.968 0.392; O -2.924 4.227 -0.701; H -1.984 4.058 -0.943; H -3.416 4.150 -1.532; O -0.403 0.354 3.917; H 0.351 -0.162 3.568; H -0.001 1.115 4.413; O -0.206 3.663 -1.099; H 0.171 4.344 -1.706; H -0.037 3.964 -0.170; O -0.089 -0.088 -3.823; H 0.583 0.476 -4.235; H -0.535 0.484 -3.154; O 0.771 2.483 5.136; H 0.126 3.154 5.406; H 1.318 2.919 4.438"}], "run_times": ["a search by a learned potential (OrbMol-v2, with a cheap continuum), with single points by B3LYP-D4 in C-PCM water in PySCF, 2 runs (3 to 22 atoms): 18 to 195 s each on 8 vCPUs (AMD EPYC).", "relaxation of the likeliest forms by B3LYP-D4 in C-PCM water, in PySCF, 4 runs (19 to 22 atoms): 229 to 803 s each on 8 vCPUs (AMD EPYC).", "a search by a learned potential (OrbMol-v2, with a cheap continuum), with single points and forces by B3LYP-D4 in C-PCM water in PySCF, 2 runs (20 to 22 atoms): 161 to 303 s each on 8 vCPUs (AMD EPYC, Intel Xeon).", "relaxation of the likeliest forms by B3LYP-D4 in C-PCM water, in PySCF (3 atoms): 17 s on 4 vCPUs (AMD EPYC).", "vibrations by B3LYP-D4 in C-PCM water, in PySCF (3 atoms): 5 s on 4 vCPUs (AMD EPYC).", "def2-TZVPD single points in PySCF, in four functionals in SMD water, and in ωB97M-V also in C-PCM and a vacuum, 11 runs (1 to 22 atoms): 11 to 852 s each on 4 vCPUs (AMD EPYC, Intel Xeon).", "vibrations by B3LYP-D4 in C-PCM water, in PySCF, 7 runs (14 to 22 atoms): 174 to 1,052 s each on 16 vCPUs (AMD EPYC, Intel Xeon).", "a search of outer waters by a learned potential (OrbMol-v2, with a cheap continuum), 8 runs (37 to 58 atoms): 426 to 1,579 s each on 32 vCPUs (AMD EPYC, Intel Xeon).", "relaxation with outer waters by B3LYP-D4 in C-PCM water, in PySCF, 8 runs (37 to 58 atoms): 309 to 1,452 s each on 16 vCPUs (AMD EPYC, Intel Xeon).", "def2-TZVPD single points in PySCF, in three functionals in SMD water, 3 runs (53 to 55 atoms): 1,291 to 1,594 s each on 16 vCPUs (Intel Xeon).", "def2-TZVPD single points in PySCF, in three functionals in SMD water, 2 runs (58 atoms): 956 to 980 s each on 32 vCPUs (AMD EPYC, Intel Xeon).", "vibrations with outer waters by B3LYP-D4 in C-PCM water, in PySCF, 12 runs (37 to 55 atoms): 790 to 2,766 s each on 32 vCPUs (AMD EPYC, Intel Xeon).", "single point by B3LYP-D4 in C-PCM water, in PySCF (1 atoms): 13 s on 4 vCPUs (AMD EPYC).", "def2-TZVPD single points in PySCF, in three functionals in SMD water, 3 runs (37 atoms): 606 to 923 s each on 8 vCPUs (AMD EPYC)."]}